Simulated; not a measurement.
{"formula": "Ta2Te2Se", "space_group": "C2/m", "property": "relaxed structure and formation energy", "method": {"name": "r²SCAN+rVV10", "program": "dft", "known_error": "On layered crystals in our tests, it missed measured formation enthalpies by 0.08 eV per atom and volumes by 1.9% on average. Its competing phases and elements may have used any of our builds. Put on one zero, their energies agreed within 0.13 meV per atom in nine of ten, but about one magnetic run in fifty ended in another state."}, "notes": ["A learned potential took the relaxation's first steps, and DFT finished it. No distortion of lower symmetry was looked for, except any that an order of spins or orbitals brings, so the crystal may be unstable against one.", "The values with spin–orbit coupling rest on a further run, with no atom moved. All the others leave it out.", "The hull is built from a list of measured and predicted phases of these elements, in the same method. Most of those were relaxed by a learned potential and then loosely by DFT, which in a few left the potential's cell as it was.", "In our tests the cohesive energies of 22 transition metals missed by 0.4 eV per atom on average, and a compound carries its elements' errors in proportion.", "The states at the Fermi level are averaged over about 0.1 eV.", "A label such as Ta1 counts that element's sites, in the structure's order.", "The formation energy is relative to bcc Ta, trigonal Te and trigonal Se."], "values": {"formation_energy_eV_per_atom": -0.535, "energy_above_hull_meV_per_atom": 45, "cohesive_energy_eV_per_atom": 5.41, "band_gap_eV": 0.0, "states_at_fermi_level_per_eV_per_atom": 0.41, "unenhanced_sommerfeld_coefficient_mJ_per_K2_per_mol_of_atoms": 0.97, "density_g_per_cm3": 9.17, "volume_Å3_per_atom": 25.22, "magnetic_order": "none", "formation_energy_with_spin_orbit_eV_per_atom": -0.536, "band_gap_with_spin_orbit_eV": 0.0, "states_at_fermi_level_with_spin_orbit_per_eV_per_atom": 0.41, "dimensions_of_bonding": 2, "is_polar": false, "nearest_neighbours_Å": {"Ta–Se": 2.7, "Ta–Te": 2.8}, "neighbours": {"Ta1": "4 Se at 2.70 Å, 2 Te at 2.81 and 2.83 Å and 5 Ta (1 at 2.86, 2 at 3.07 and 2 at 3.31 Å) [distorted TaSe₄Te₂ trigonal prism]", "Ta2": "5 Te (4 at 2.80 and 1 at 2.90 Å) and 6 Ta (2 at 2.89, 2 at 3.07 and 2 at 3.31 Å)", "Te1": "4 Ta (2 at 2.80, 1 at 2.83 and 1 at 2.90 Å) and 2 Te at 3.31 Å", "Te2": "3 Ta (2 at 2.80 and 1 at 2.81 Å) and 2 Te at 3.31 Å", "Se": "4 Ta at 2.70 Å"}, "lowest_mixture_of_other_formulas": [{"formula": "Ta2Te3", "space_group": "C2/m", "share_of_atoms": 0.667, "formation_energy_eV_per_atom": -0.417, "structure_is_from": "the Materials Project"}, {"formula": "Ta3Se4", "space_group": "P6_3/m", "share_of_atoms": 0.175, "formation_energy_eV_per_atom": -0.842, "structure_is_by_analogy": true}, {"formula": "Ta7Se12", "space_group": "C2/m", "share_of_atoms": 0.158, "formation_energy_eV_per_atom": -0.915, "structure_is_by_analogy": true}], "energy_above_that_mixture_meV_per_atom": 35}, "structure": {"cell": {"a": 15.159, "b": 3.311, "c": 11.813, "beta": 121.73}, "sites": [["Ta", "4i", 0.0791, 0, 0.1381], ["Ta", "4i", 0.2745, 0, 0.6131], ["Te", "4i", 0.0708, 0, 0.3722], ["Te", "4i", 0.2962, 0, 0.2592], ["Se", "4i", 0.4144, 0, 0.0381]], "relaxed_in": "r²SCAN+rVV10", "before_relaxation": {"source": "a calculated one from the Open Quantum Materials Database", "space_group": "C2/m", "cell": {"a": 15.507, "b": 3.339, "c": 12.441, "beta": 125.09}, "sites": [["Ta", "4i", 0.0807, 0, 0.139], ["Ta", "4i", 0.2714, 0, 0.6097], ["Te", "4i", 0.0687, 0, 0.3577], ["Te", "4i", 0.303, 0, 0.2777], ["Se", "4i", 0.4115, 0, 0.0274]]}}, "notes_on_the_results": {"notes": ["Through its 2 Te and 4 Se, Ta1 shares a face with 1 Ta, edges with 6 Ta, and a corner with 1 Ta (Ta–Te–Ta 113°). Through its 5 Te, Ta2 shares edges with 6 Ta, and a corner with 1 Ta (Ta–Te–Ta 113°).", "The strongest bonds, judged by their lengths, form layers, and the shortest contact between those is Te–Se at 3.87 Å.", "The crystal lies 45 meV per atom above another structure of this formula, one from OQMD in space group C2/m too but with its atoms arranged differently. That structure has a formation energy of −0.580 eV per atom and 25.0 Å³ per atom, and is listed with 10 atoms in its primitive cell. On its own mesh of k-points, that structure's gap is zero in r²SCAN+rVV10.", "No lower state came from starting with parallel or opposed spins."]}, "run_times": {"relaxation_and_ground_state": ["The learned potential PET-MAD, first guess at the structure, which DFT may not use (10 atoms): 12 s on 4 vCPUs (AMD EPYC).", "r²SCAN+rVV10 single point, 2 runs (10 atoms): 30 s (144 k-points, light settings) and 55 s (48 k-points, spin-polarised) on 4 vCPUs (Intel Xeon).", "r²SCAN+rVV10 single point, 9 runs (light settings): from 8 s (10 atoms, 180 k-points) to 63 s (20 atoms, 72 k-points, spin-polarised) on 16 vCPUs (Intel Xeon), summing to 4.3 min.", "r²SCAN+rVV10 relaxation, 3 runs (10 atoms): from 10 s (144 k-points, 2 steps) to 43 s (400 k-points, 6 steps) on 16 vCPUs (Intel Xeon), summing to 77 s.", "r²SCAN+rVV10 single point with band energies (10 atoms, 225 k-points, bands at 261 k-points): 10 s on 16 vCPUs (AMD EPYC).", "r²SCAN+rVV10 single point with density of states (10 atoms, 108 k-points, 864-point k-mesh for the density of states): 18 s on 16 vCPUs (Intel Xeon).", "r²SCAN+rVV10+SOC single point with density of states (10 atoms, 108 k-points, 864-point k-mesh for the density of states): 74 s on 16 vCPUs (Intel Xeon).", "Together these used 2.0 vCPU-hours."]}}